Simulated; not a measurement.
{"material": "amorphous B₁O₀.₃₃N₀.₇₈ on Ge", "family": "amorphous insulators on silicon, germanium and other cubic channels", "design": {"channel": "Ge", "host": "B", "guest": null, "share": 0.5, "nitrogen": 0.7}, "what": "band alignment of amorphous B₁O₀.₃₃N₀.₇₈ and Ge(001), as the mean of 10 stacks", "method": "A stack is periodic, with two abrupt interfaces on Ge(001), and has no native oxide, interlayer, hydrogen or fixed charge. The insulator has just enough extra anions to take the electrons of the faces' cut bonds. The insulator was melted and quenched between the faces by the learned potential PET-MAD, with every mass set to 25 u, under restraints that keep the channel whole, its back bonds free of anions, the anions apart and the film unpolarised. Then r²SCAN relaxed it for up to about eight steps at one k-point, with the channel's inner planes held, and lined up the two sides by the potentials at their atoms. The insulator's edges are medians over 6 cells of the glass alone, which PET-MAD quenched and r²SCAN relaxed. They are from PBE0 with 1/ε∞ of exact exchange, in one snapshot of PET-MAD's zero-point and 300 K vibrations. The channel's edges are HSE06's at r²SCAN's lattice, with the valence edge raised as spin–orbit coupling raises r²SCAN's. The code is our DFT code, but for the channel's lattice and spin–orbit shift and the glass's ε∞, which are VASP's. The optical permittivity is from r²SCAN in VASP.", "check_against_measurements": {"summary": "This method failed its check, against internal photoemission from one group on 12 channels and photoemission from seven groups on silicon. Between channels, a change in the insulator's conduction edge over the channel's valence edge was 0.68 eV off (root mean square), where 0.5 was allowed and predicting no change gives 0.70. A change of insulator was 0.69 eV off for electrons, against 0.64, and 0.87 for holes, against 0.92. Without silica, both were about twice as far off as predicting no change. Against internal photoemission, the conduction edges of insulators other than silica lay 0.5 eV too low on silicon, on average, and 0.5 eV too high on germanium. Barriers for holes were 0.7 eV too high on average, and Al₂O₃'s and HfO₂'s on silicon 0.9 to 2.3 eV too high. Nine of the alloy channels weren't compared, SiGe among them. The channel's gap, which the barrier for electrons subtracts, is unchecked, as are the density, the permittivity and the bonds.", "properties": {}}, "caveats": ["The potential feels no long-range field, and it sets where the ions near the interface end up, and so the interface's dipole. Melting eight pairs again in r²SCAN moved their mean barriers by up to 0.7 eV, and the standard errors leave that out.", "A stack has a gap if r²SCAN gives it over 0.3 eV at its one k-point. The others are averaged in, and the mean is unsound if they are the majority.", "By our own rule, a cell is partly crystallised if its cations' strongest Bragg peak is over half a perfect crystal's. Glassy ones have 0.15 to 0.4 of it, and some lie between.", "The hybrid's gaps of these glasses can miss those of real films by about 2 eV either way. Silica's is 9.9 eV against a measured 8.9 (Afanas'ev and Stesmans, 2000)."], "percent_of_stacks_with_a_gap": 0.0, "channel_gap_ev": 0.618, "values": {"electron_barrier_ev": null, "hole_barrier_ev": null, "insulator_gap_ev": 6.172, "density_g_cm3": 1.763, "optical_permittivity": 2.884}, "standard_errors_of_sampling": {"electron_barrier_ev": 0.169, "hole_barrier_ev": 0.145, "insulator_gap_ev": 0.302, "density_g_cm3": 0.041, "optical_permittivity": 0.051}, "standard_deviation_between_stacks_ev": 0.1, "with_the_glass_edges_from": {"r2scan": {"electron_barrier_ev": null, "hole_barrier_ev": null}, "hse06": {"electron_barrier_ev": null, "hole_barrier_ev": null}, "dielectric_dependent_pbe0_at_rest": {"electron_barrier_ev": null, "hole_barrier_ev": null}}, "partly_crystallised_but_counted_with_the_rest": {"stacks": "0 of 10", "cells_of_the_glass": "0 of 6"}, "definitions": "The barrier for holes is the channel's valence edge less the insulator's, and that for electrons is the insulator's conduction edge less the channel's. By our own rule, the glass's valence edge passes over one filled level for every 20 anions, which in oxides usually puts it 0.2 to 0.7 eV under the highest, and with nitrogen can put it further. Its conduction edge passes over up to as many empty levels that are spread over fewer than ten atoms.", "notes_on_the_results": {"why_null": "Most of this design's stacks have no gap, so charge can cross their interfaces and pin the line-up. The mean barriers are left null, as are those of each stack with no gap."}, "run_times": ["r²SCAN and HSE06 on the channel's crystal in our DFT code (8 atoms): 44 s on 16 vCPUs (Intel Xeon).", "melt, quench and vibrations of the glass with PET-MAD, 6 runs (150 atoms): 3,141 to 7,347 s each on 4 vCPUs (AMD EPYC).", "r²SCAN relaxation of the glass in our DFT code, 6 runs (150 atoms): 185 to 853 s each on 16 vCPUs (AMD EPYC, Intel Xeon).", "levels of the glass in our DFT code, once with HSE06 and twice with dielectric-dependent PBE0, 6 runs (150 atoms): 237 to 1,122 s each on 16 vCPUs (AMD EPYC, Intel Xeon).", "melt and quench of the insulator on the channel with PET-MAD, 10 runs (288 atoms): 902 to 2,020 s each on 16 vCPUs (AMD EPYC, Intel Xeon).", "r²SCAN relaxation of the stack in our DFT code, 10 runs (288 atoms): 310 to 717 s each on 16 vCPUs (AMD EPYC, Intel Xeon)."]}